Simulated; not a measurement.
{"material": "amorphous SiO₂/largely crystalline HfO₂ with an oxide layer of Ho, at 3.6×10¹⁴ cations/cm²", "family": "thinner and thicker dipole layers between amorphous silica and largely crystalline hafnia", "design": {"dopant": "Ho", "codopant": null, "share": 50, "cations": 4}, "added_cations_1e14_per_cm2": {"Ho": 3.63}, "method": "Learned potentials made this structure. NEP89 quenched the two films, and PET-MAD relaxed them, and then, with every mass set to 25 u, melted the middle of the stack at 5000 K, held it at 3200 K for 4.5 ps, cooled it to 1400 K in 9 ps and then to 100 K, and relaxed it. r²SCAN in our DFT code at 500 eV (PAW, Γ point, dipole correction) then relaxed it for up to 12 steps, towards 0.12 eV/Å. Atoms tagged 0 stayed where the potentials put them, and those tagged 2 moved as one body. The undoped stacks' and crystalline oxides' values were calculated beforehand in our DFT code, with the same PAW files. A threshold shift is the vacuum step of a blank, which is the same stack with a layer of HfO₂, less this stack's. The learned potential is poor for open 4f shells, so it melted Y in place of Ho, and only the DFT relaxation tells the two apart. There Ho is trivalent, with its 4f electrons held in the core, so their levels are left out of the gap. The blank's layer has as many cations as this one. What HSE06 adds to the blank is taken from a blank with eight. No cell was tested for whether bonds still join the silica to the hafnia.", "check_against_measurements": "At this dose the method failed its check. With La, Al and Y, mean shifts from the blank were 0.165 V off, where predicting no shift gives 0.166, though the three came out in the measured order. From the stack with no layer, which wasn't the check's zero, they were 0.05 V off. The measured values were interpolated or scaled from other doses, and the other elements and quantities are unchecked at this one. No measured shift was compared for Ho.", "limits": "There is no silicon channel, gate metal or fixed charge, and the layer was put at the interface by hand. The potentials have no explicit long-range electrostatics. PET-MAD's energies favour large dipoles more than r²SCAN's do, so it probably exaggerates differences between layers. The slab's free faces can set its gap. The melt's height is fixed by an assumed volume for each oxide, which the added thickness mostly repeats.", "note": "This is one small glass. Its step scatters from glass to glass by 0.6 to 1.2 V, depending on the layer, so only the mean of many is a prediction. A state's shares are as our DFT code divides it among the atoms, and another division would give other shares.", "caution": "Some of these results are doubtful; see the notes after them.", "zero_of_the_shifts": "The blank only adds HfO₂ to HfO₂, which should shift nothing, yet its vacuum step lies 0.21 ± 0.05 V from that of the stack with no layer, for an unknown cause. So the zero of these shifts is unsure by about that much, and those from the blank were mostly more negative than the measured ones. This layer's mean shift is negative from the blank and positive from the stack with no layer, so the calculation doesn't show which way it moves a threshold.", "threshold_shift_of_all_cells_V": {"mean": -0.063, "standard_error": 0.062, "cells": 128, "mean_from_the_stack_with_no_layer": 0.15}, "r2SCAN": {"vacuum_step_hafnia_less_silica_eV": -0.733, "slab_gap_eV": 4.479, "highest_filled_state_shares": {"Si": 0.02, "O": 0.95, "Hf": 0.02, "Ho": 0.01}, "lowest_empty_state_shares": {"Si": 0.0, "O": 0.39, "Hf": 0.6, "Ho": 0.0}, "threshold_shift_V": -0.707, "largest_force_left_eV_per_angstrom": 0.306, "dopants": {"Ho": {"effective_coordination_number": 4.65, "oxygen_bond_angstrom": 2.233, "share_of_its_oxygens_on_Si": 0.5, "share_of_its_oxygens_on_Hf": 0.69}}, "Si_O_Si_bridges": 43, "oxygens_on_one_Si": 10, "O_O_bonds": 0}, "structure_from_the_learned_potentials": {"cell_angstrom": [10.5, 10.5, 28.0], "elements": "Si Si Si O O Si O Si O O O O O Si O Si O Si O O O Si O O Si O O O O O Si Si Si O Si Si O Si O O O O Si O Si O O O O O Si Si O O O Si Si O O O Si O O Si O O O O O O O O O O Hf O Hf Hf Hf O O Hf O O O O O O Hf Hf O Hf Hf O O Hf Hf O O Hf Hf Hf O O O Hf O Hf O Hf Hf O O O O O Hf O O Hf O O O O O O O O O O Hf O O O O O Hf O O Hf O O O Hf O Ho O Ho O Ho O Ho O O", "tags": "0111111110000101010111011111001000110011111001111100000000010000100101112111222211211221122121221212212121112212111211221111212112112221212222211111111111", "positions_angstrom": [[6.223, 4.49, 6.583], [6.38, 4.265, 9.717], [8.58, 2.334, 10.509], [4.98, 5.889, 12.709], [8.446, 9.413, 12.768], [1.158, 5.724, 10.871], [0.943, 5.006, 9.426], [9.616, 0.012, 12.407], [0.047, 9.825, 11.246], [4.187, 0.811, 5.933], [7.568, 8.087, 6.034], [6.368, 3.982, 8.111], [7.666, 4.291, 5.835], [3.223, 9.406, 12.561], [9.73, 7.758, 7.516], [5.545, 0.522, 11.629], [4.166, 2.169, 8.127], [9.756, 5.485, 13.284], [9.373, 4.705, 7.77], [7.761, 1.649, 14.8], [3.081, 8.088, 13.531], [2.611, 0.693, 14.83], [4.89, 8.663, 6.388], [8.983, 1.431, 11.792], [7.752, 7.944, 12.59], [7.106, 5.706, 9.858], [7.126, 7.927, 11.097], [6.858, 0.028, 10.8], [3.679, 10.112, 8.226], [10.27, 10.38, 7.243], [7.464, 0.127, 9.284], [9.988, 9.17, 8.257], [6.169, 7.696, 6.843], [6.127, 0.39, 8.408], [6.366, 7.148, 9.914], [4.326, 5.69, 11.245], [9.416, 6.224, 5.486], [9.2, 7.764, 5.981], [9.742, 3.347, 10.123], [0.202, 5.086, 12.009], [2.55, 0.175, 13.271], [0.762, 7.3, 10.796], [1.116, 8.846, 10.505], [8.571, 9.499, 8.934], [10.389, 3.931, 8.782], [4.927, 4.372, 10.451], [8.362, 1.459, 9.18], [7.192, 3.197, 10.686], [2.588, 9.174, 11.094], [8.696, 6.65, 12.793], [9.216, 4.729, 6.14], [3.746, 9.859, 6.606], [6.428, 7.874, 8.467], [5.076, 3.48, 5.978], [2.205, 9.547, 6.066], [0.645, 10.102, 5.91], [0.906, 2.618, 6.24], [0.977, 9.071, 8.877], [0.717, 1.18, 5.438], [2.718, 5.595, 11.288], [3.995, 2.358, 6.507], [5.842, 6.102, 6.545], [2.51, 2.918, 6.115], [4.596, 0.791, 8.889], [4.494, 1.007, 10.482], [0.59, 2.769, 7.86], [10.373, 3.712, 5.564], [4.841, 9.721, 12.394], [10.183, 8.895, 5.215], [6.656, 8.028, 13.783], [6.549, 4.022, 16.133], [4.797, 6.956, 10.303], [9.793, 4.672, 20.963], [8.932, 4.146, 13.798], [8.081, 4.878, 17.381], [1.096, 6.014, 19.136], [1.044, 0.537, 21.256], [6.293, 8.445, 22.353], [2.789, 3.198, 22.355], [6.293, 9.919, 20.964], [6.163, 0.549, 16.976], [9.74, 2.167, 18.634], [6.292, 1.946, 20.77], [0.774, 0.778, 19.194], [4.999, 8.863, 15.632], [4.541, 1.902, 22.728], [1.043, 1.907, 22.728], [4.456, 8.543, 18.322], [6.42, 1.75, 18.624], [9.792, 3.2, 22.355], [2.794, 9.922, 20.97], [9.762, 7.641, 18.544], [6.29, 3.197, 22.355], [9.738, 6.136, 17.219], [1.043, 7.155, 22.729], [9.796, 8.45, 22.357], [4.37, 10.232, 17.101], [2.793, 1.949, 20.77], [4.201, 0.863, 15.221], [4.542, 0.535, 21.255], [4.54, 5.783, 21.249], [4.819, 7.274, 14.298], [6.296, 7.195, 20.766], [4.46, 6.004, 18.956], [8.038, 1.902, 22.726], [0.921, 10.273, 17.455], [2.874, 4.085, 17.264], [2.983, 2.486, 18.685], [8.044, 7.152, 22.722], [1.042, 5.788, 21.252], [6.351, 7.506, 18.709], [1.039, 4.349, 22.782], [7.888, 3.283, 18.556], [2.158, 9.816, 15.762], [4.627, 0.756, 19.12], [4.541, 4.343, 22.776], [0.981, 4.86, 17.465], [9.832, 3.676, 16.88], [9.799, 1.951, 20.772], [2.793, 8.447, 22.355], [7.989, 8.54, 18.535], [9.965, 1.036, 16.97], [2.72, 0.938, 17.512], [8.137, 0.842, 19.18], [8.041, 4.344, 22.778], [8.01, 6.012, 19.144], [9.795, 9.922, 20.968], [6.454, 6.268, 17.183], [1.226, 8.672, 18.803], [6.292, 4.669, 20.963], [2.76, 7.356, 18.678], [4.928, 3.207, 18.379], [4.544, 7.15, 22.722], [2.791, 7.199, 20.768], [9.803, 7.201, 20.769], [1.644, 1.918, 15.101], [8.041, 5.784, 21.251], [10.301, 8.692, 16.774], [2.789, 4.671, 20.967], [8.042, 0.533, 21.255], [4.545, 9.592, 22.78], [8.041, 9.594, 22.781], [1.045, 9.597, 22.785], [4.841, 4.878, 17.113], [1.037, 3.312, 18.808], [9.966, 2.129, 15.002], [10.303, 0.346, 13.783], [6.309, 10.498, 14.641], [5.913, 1.492, 12.851], [1.126, 7.791, 15.275], [2.095, 6.689, 16.882], [6.876, 3.318, 14.011], [4.349, 5.799, 15.435], [0.193, 6.096, 14.433]]}, "structure_after_r2SCAN": {"cell_angstrom": [10.5, 10.5, 28.0], "elements": "Si Si Si O O Si O Si O O O O O Si O Si O Si O O O Si O O Si O O O O O Si Si Si O Si Si O Si O O O O Si O Si O O O O O Si Si O O O Si Si O O O Si O O Si O O O O O O O O O O Hf O Hf Hf Hf O O Hf O O O O O O Hf Hf O Hf Hf O O Hf Hf O O Hf Hf Hf O O O Hf O Hf O Hf Hf O O O O O Hf O O Hf O O O O O O O O O O Hf O O O O O Hf O O Hf O O O Hf O Ho O Ho O Ho O Ho O O", "tags": "0111111110000101010111011111001000110011111001111100000000010000100101112111222211211221122121221212212121112212111211221111212112112221212222211111111111", "positions_angstrom": [[6.223, 4.49, 6.583], [6.443, 4.257, 9.7], [8.622, 2.325, 10.495], [5.1, 5.656, 12.748], [8.347, 9.539, 12.764], [1.27, 5.708, 10.836], [0.97, 4.991, 9.406], [9.641, -0.006, 12.4], [0.06, 9.712, 11.294], [4.187, 0.811, 5.933], [7.568, 8.087, 6.034], [6.368, 3.982, 8.111], [7.666, 4.291, 5.835], [3.289, 9.449, 12.382], [9.73, 7.758, 7.516], [5.563, 0.564, 11.564], [4.166, 2.169, 8.127], [9.924, 5.54, 13.278], [9.373, 4.705, 7.77], [7.762, 1.912, 14.486], [3.107, 8.145, 13.338], [2.576, 0.834, 14.482], [4.89, 8.663, 6.388], [9.096, 1.431, 11.761], [7.945, 7.96, 12.573], [7.206, 5.676, 9.81], [7.458, 7.854, 11.027], [6.884, 0.046, 10.77], [3.679, 10.112, 8.226], [10.27, 10.38, 7.243], [7.477, 0.143, 9.257], [9.988, 9.17, 8.257], [6.169, 7.696, 6.843], [6.127, 0.39, 8.408], [6.52, 7.139, 9.924], [4.446, 5.639, 11.279], [9.416, 6.224, 5.486], [9.2, 7.764, 5.981], [9.762, 3.363, 10.131], [0.357, 5.093, 12.02], [2.555, 0.257, 12.941], [0.855, 7.274, 10.775], [1.161, 8.819, 10.477], [8.571, 9.499, 8.934], [10.389, 3.931, 8.782], [4.992, 4.361, 10.402], [8.383, 1.473, 9.155], [7.24, 3.192, 10.69], [2.669, 9.177, 10.916], [9.247, 7.017, 12.903], [9.216, 4.729, 6.14], [3.746, 9.859, 6.606], [6.428, 7.874, 8.467], [5.076, 3.48, 5.978], [2.205, 9.547, 6.066], [0.645, 10.102, 5.91], [0.906, 2.618, 6.24], [0.977, 9.071, 8.877], [0.717, 1.18, 5.438], [2.836, 5.602, 11.208], [3.995, 2.358, 6.507], [5.842, 6.102, 6.545], [2.51, 2.918, 6.115], [4.596, 0.791, 8.889], [4.473, 1.023, 10.462], [0.59, 2.769, 7.86], [10.373, 3.712, 5.564], [4.924, 9.727, 12.312], [10.183, 8.895, 5.215], [6.809, 7.728, 13.654], [6.365, 4.181, 15.751], [4.995, 6.974, 10.469], [9.671, 4.91, 20.491], [8.804, 4.379, 13.542], [7.931, 5.107, 16.923], [0.946, 6.262, 18.628], [0.922, 0.775, 20.784], [6.17, 8.684, 21.881], [2.666, 3.437, 21.883], [6.17, 10.157, 20.492], [6.107, 0.804, 16.568], [9.598, 2.431, 18.167], [6.17, 2.185, 20.298], [0.734, 1.102, 18.723], [5.11, 9.028, 15.359], [4.418, 2.14, 22.256], [0.92, 2.145, 22.256], [4.318, 8.736, 17.917], [6.29, 2.02, 18.192], [9.67, 3.439, 21.883], [2.672, 10.16, 20.498], [9.634, 7.863, 18.093], [6.167, 3.436, 21.883], [9.533, 6.394, 16.756], [0.92, 7.393, 22.257], [9.673, 8.688, 21.885], [4.306, 10.454, 16.762], [2.671, 2.188, 20.298], [4.159, 0.979, 14.877], [4.42, 0.774, 20.783], [4.418, 6.022, 20.776], [4.865, 7.389, 14.171], [6.173, 7.434, 20.294], [4.331, 6.219, 18.524], [7.916, 2.141, 22.254], [0.833, 10.498, 17.02], [2.703, 4.334, 16.832], [2.684, 2.742, 18.231], [7.921, 7.391, 22.25], [0.92, 6.027, 20.78], [6.227, 7.732, 18.228], [0.916, 4.588, 22.31], [7.754, 3.545, 18.134], [2.128, 9.945, 15.413], [4.593, 0.878, 18.67], [4.419, 4.582, 22.304], [0.817, 5.169, 16.83], [9.649, 3.892, 16.385], [9.676, 2.19, 20.3], [2.671, 8.686, 21.883], [7.859, 8.766, 18.036], [9.883, 1.271, 16.543], [2.632, 1.153, 17.082], [8.011, 1.094, 18.715], [7.918, 4.583, 22.306], [7.861, 6.251, 18.678], [9.673, 10.16, 20.496], [6.31, 6.48, 16.702], [1.094, 8.943, 18.387], [6.169, 4.907, 20.491], [2.601, 7.598, 18.223], [4.689, 3.379, 18.026], [4.422, 7.389, 22.25], [2.669, 7.437, 20.296], [9.681, 7.439, 20.297], [1.596, 2.066, 14.679], [7.919, 6.022, 20.779], [10.196, 8.916, 16.324], [2.667, 4.91, 20.495], [7.92, 0.772, 20.783], [4.422, 9.83, 22.308], [7.919, 9.832, 22.309], [0.922, 9.836, 22.313], [4.686, 5.045, 16.792], [0.821, 3.627, 18.282], [9.906, 2.327, 14.63], [10.32, 0.248, 13.793], [6.393, 10.721, 14.469], [5.883, 1.612, 12.71], [0.945, 8.027, 14.815], [1.895, 7.038, 16.429], [6.745, 3.547, 13.691], [4.061, 6.053, 15.239], [0.387, 5.83, 14.546]]}, "notes_on_the_results": {"known_limit": "Where our DFT code holds a lanthanide's 4f shell in the core, it uses pslibrary's PAW files with an added f projector. That projector was set by agreement with VASP, so a repeat in VASP isn't wholly independent. "}, "run_times": ["melt and quench of 2 cells with the learned potential PET-MAD, 64 runs (154 atoms): 1,901 to 5,498 s each on 4 vCPUs (AMD EPYC, Intel Xeon).", "r²SCAN relaxation in our DFT code, 128 runs (154 atoms): 103 to 530 s each on 16 vCPUs (AMD EPYC, Intel Xeon).", "HSE06 single point in our DFT code, 4 runs (154 atoms): 610 to 1,066 s each on 16 vCPUs (AMD EPYC, Intel Xeon)."]}